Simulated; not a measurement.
{"formula": "Ag2AlBS4", "space_group": "I-4", "property": "point defect", "of": {"defect": "B vacancy"}, "method": {"name": "HSE06 supercell at one k-point, with the atoms held where r²SCAN left them after a search in PBEsol, and corrected for its size", "program": "VASP 6.6.1, with our DFT code for the band gap and the permittivities, and pydefect 0.10.1 for the correction"}, "notes": ["Charges from +3 to −3 were calculated, in a supercell of 48 atoms whose images lie 10.0 Å apart. There, at one mean-value k-point, away from Γ, VASP relaxed 34 defect structures with PBEsol, and then, with r²SCAN, the best at each charge that the defect held. A relaxation stops, often at its first step in the second functional, once it is predicted to gain under 4 meV more in the first or 8 meV in the second, and that gain is counted. One that runs out of steps may have up to 50 meV left. The size correction (after Kumagai and Oba) uses a static permittivity of 8.0 to 8.7 by axis.", "The remaining notes are on the crystal's structure and ground state.", "r²SCAN puts Cu's and Ag's filled d levels too high, so such a compound's gap is typically 0.6 to 1.1 eV too narrow, and can close."], "caution": "Some of these results are doubtful; see the notes after them.", "structure": {"cell": {"a": 5.59, "c": 9.546}, "sites": [["Ag", "2a", 0, 0, 0], ["Ag", "2c", 0, 0.5, 0.25], ["Al", "2b", 0, 0, 0.5], ["B", "2d", 0, 0.5, 0.75], ["S", "8g", 0.1821, 0.2784, 0.6353]], "relaxed_in": "r²SCAN", "starting_structure": "a calculated one from the Alexandria database"}, "values": {"host_band_gap_eV": 3.23, "stable_charges": [1, -1, -3], "further_charges_may_be_stable": true, "transition_levels": [{"charges": "+1/-1", "above_valence_band_eV": 0.99, "below_conduction_band_eV": 2.24}, {"charges": "-1/-3", "above_valence_band_eV": 1.62, "below_conduction_band_eV": 1.61}]}, "ground_state": {"method": "r²SCAN", "program": "our DFT code", "energy_above_hull_meV_per_atom": 28, "magnetic_order": "none"}, "notes_on_the_results": {"notes": ["VASP then ran HSE06 on seven of the defect's structures and on the perfect cell, with the atoms held. Those are the states that were stable in r²SCAN or might become so, and the hybrid hasn't tested any other charge. The valence-band top is the perfect cell's highest level, moved by r²SCAN's step from its k-point to the true top, and the gap of 3.2 eV is HSE06's by our DFT code.", "A hybrid can put a charge's structures and spins in another order than r²SCAN does, and tends to favour bonds between anions. So any other one that r²SCAN had relaxed was to be repeated too, if by r²SCAN's differences of energy it would come within 0.2 eV of being stable in HSE06, within 0.5 eV at a charge that HSE06 hadn't yet run, or within 0.8 eV where it has more such bonds than r²SCAN's choice. That added one run, at a charge of −1. For the charge of −1, a state with one more such bond and no unpaired electron lies 0.58 eV below the first one that HSE06 ran, and takes its place. r²SCAN had put it about as low as its own choice.", "As the Fermi level rises through the gap, the defect's charge goes from +1 to −1, then −3. (+1/−1) lies 0.99 eV above the valence-band top and 2.24 eV below the conduction-band bottom. It takes more than one electron at once (negative U), and there the charge 0 lies 0.96 eV higher. (−1/−3) lies 1.62 eV above the valence-band top and 1.61 eV below the conduction-band bottom. It takes more than one electron at once, but there the charge −2 lies 0.08 eV higher, so near that a negative U isn't shown.", "Counting from the valence-band top, the study from r²SCAN's energies, in the same gap, has (+1/−1) at 0.92 eV; (−1/−2) at 1.34 eV; (−2/−3) at 1.78 eV. Not all of that study's levels are settled.", "At a charge of −3, its 4 nearest S (at first 1.94 Å away) move about 0.15 Å outwards. At a charge of −1, its 4 nearest S (at first 1.94 Å away) move by up to 0.2 Å outwards and 0.2 Å inwards, and two S have formed a bond of 2.14 Å. At a charge of +1, its 4 nearest S (at first 1.94 Å away) move about 0.1 Å inwards, and 4 atoms have between them formed 2 S–S bonds of 2.12 Å.", "At a charge of +1 and −2 at least one starting structure didn't settle, or rearranged the whole cell, and is left out. At a charge of −1 or above, the vacancy's holes can bond the anions around it in many ways. So further starting structures brought those anions together, or moved one towards the empty site. The most promising new structures, if any, were also relaxed in r²SCAN, and count where it finds them clearly lower. A still lower one isn't ruled out.", "HSE06 often makes so wide a gap too narrow, by a few tenths of an eV or, in the widest, by over 2 eV, so levels may lie further from one edge or both than is given, and one just inside the true gap may be missed.", "Separate calculations, on this crystal or similar ones, suggest that, at a charge of 0, −1, −2 or −3, the vacancy may have a lower structure than this search found, in which an atom of another element has left its own site for the empty one. So a level may be off by some tenths of an eV. The values and notes are for the structures that were found, which may persist behind a barrier that wasn't calculated."], "on_the_method": {"known_error": "This sort of defect wasn't checked systematically, but donors' levels deeper than 0.1 eV were 0.3 eV from measured ones on average, and anion vacancies' 0.5 eV."}}, "run_times": {"this_property": ["Our DFT code, r²SCAN single point (8 atoms, 4×4×4 k-mesh): 12 s on 4 vCPUs (AMD EPYC 7R43).", "Our DFT code, HSE06 single point with band energies (8 atoms, 4×4×4 k-mesh, bands at 1 k-point): 19 s on 16 vCPUs (Intel Xeon).", "Our DFT code, r²SCAN single point with band energies (8 atoms, 128 k-points, bands at 4 k-points): 8 s on 4 vCPUs (Intel Xeon Platinum 8488C).", "Our DFT code, r²SCAN DFPT Γ-point phonons, permittivity and Born charges with their ground state (8 atoms, 5×5×5 k-mesh, further k-points of its own for the field's response): 19 s on 16 vCPUs (AMD EPYC).", "pydefect, finite-size charge corrections, 54 runs: 1 to 3 s each on 4 vCPUs, summing to 1.7 min.", "Its runs, timed or not, include those on the perfect crystal, and the semilocal search for the defect's structures."]}}